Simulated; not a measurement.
{"formula": "Ti2Au8Al", "space_group": "Immm", "property": "electric field gradients and quadrupole couplings", "method": {"name": "r²SCAN", "program": "dft", "known_error": "These runs use's own PAW data, which differ from the ground state's."}, "notes": ["The gradients are for atoms at rest. Vzz is the tensor's principal value of largest size. A coupling is the size of eQVzz/h, for the isotope's tabulated quadrupole moment Q (Stone, IAEA, INDC(NDS)-0833, 2021). A site's number counts its element's sites in the structure's order.", "Spin–orbit coupling is left out, which can move the gradients at and beside Au. In our tests it moved some heavy elements' by next to nothing, and Bi's in Bi₂Se₃ by over half."], "caution": "Some of these results are doubtful; see the notes after them.", "values": {"sites": {"Ti": {"Vzz_1e21_V_per_m2": -2.44, "asymmetry": 0.5, "isotope": "49Ti", "quadrupole_coupling_size_MHz": 14.6, "highest_NQR_line_MHz": 3.04}, "Au1": {"Vzz_1e21_V_per_m2": -5.52, "asymmetry": 0.52, "Vzz_axis": "along c", "isotope": "197Au", "quadrupole_coupling_size_MHz": 73.0, "highest_NQR_line_MHz": 38.1}, "Au2": {"Vzz_1e21_V_per_m2": 11.2, "asymmetry": 0.46, "Vzz_axis": "along a", "isotope": "197Au", "quadrupole_coupling_size_MHz": 148, "highest_NQR_line_MHz": 76.5}, "Au3": {"Vzz_1e21_V_per_m2": 17.0, "asymmetry": 0.38, "Vzz_axis": "towards a neighbouring Ti", "isotope": "197Au", "quadrupole_coupling_size_MHz": 224, "highest_NQR_line_MHz": 115}, "Al": {"Vzz_1e21_V_per_m2": 3.41, "asymmetry": 0.24, "isotope": "27Al", "quadrupole_coupling_size_MHz": 12.1, "highest_NQR_line_MHz": 3.59}}}, "structure": {"cell": {"a": 4.588, "b": 6.565, "c": 12.574}, "sites": [["Ti", "4i", 0, 0, 0.199], ["Au", "4g", 0, 0.2118, 0], ["Au", "4j", 0.5, 0, 0.3313], ["Au", "8l", 0, 0.2841, 0.3627], ["Al", "2c", 0.5, 0.5, 0]], "relaxed_in": "r²SCAN", "starting_structure": "a calculated one from the Alexandria database"}, "ground_state": {"method": "r²SCAN", "program": "dft", "energy_above_hull_meV_per_atom": 75, "magnetic_order": "none"}, "notes_on_the_results": {"notes": ["By Löwdin's projections in the DFT code, Au1's d orbitals hold 9.67 electrons, and dxy + dx²−y² − (dxz + dyz)/2 − dz² is +0.04, with z along the axis of Vzz; Au2's d orbitals hold 9.67 electrons, and dxy + dx²−y² − (dxz + dyz)/2 − dz² is +0.02, with z along the axis of Vzz; Au3's d orbitals hold 9.63 electrons, and dxy + dx²−y² − (dxz + dyz)/2 − dz² is −0.05, with z along the axis of Vzz. These counts move charge from anions to cations, so they compare only between sites with like neighbours, and to about 0.03 electron. A positive imbalance makes Vzz more positive, but uneven p orbitals, which aren't counted, often outweigh it.", "The gradient at Au1, Au2 and Au3 is less sure than the known error says. Those of linear gold(I) were 11 to 38% too small, and those of square-planar gold(III) up to 1.9 mm/s off, most of all where the measured one is near zero.", "At Ti and Al, a coarser mesh of k-points may change the gradient by up to a quarter, or by 0.04 × 10²¹ V/m² where it is small."]}, "run_times": {"this_property": ["r²SCAN single point with electric field gradients (11 atoms, 1,024 k-points): 72 s on 4 vCPUs (Intel Xeon).", "r²SCAN single point with electric field gradients on a coarser k-mesh as a check (11 atoms, 480 k-points): 62 s on 4 vCPUs (Intel Xeon).", "r²SCAN single point (11 atoms, 480 k-points): 52 s on 4 vCPUs (Intel Xeon).", "Together these used 12 vCPU-minutes."]}}